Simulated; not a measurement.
{"formula": "Ca2GeSi2", "space_group": "C2/m", "property": "optical response and colour of a metal", "method": {"name": "r²SCAN", "program": "dft", "known_error": "In our tests on 21 metals, its reflectance near 633 nm missed the measured one by 4 percentage points in the median, but by 19 to 28 in copper, TiN and AuAl₂, and in an earlier test by 38 in VN."}, "notes": ["The spectrum is that of independent particles, without local fields or spin–orbit coupling. The free electrons' damping isn't calculated, but taken as 0.1 eV. The transitions between bands are smeared by 0.1 eV, and their lifetimes, which would smooth peaks and dips, are left out.", "A reflectance is a flat surface's at normal incidence, and the colour is that of its mirror reflection in daylight. They and ε are means over polarisations. The film is free-standing and has that mean ε, and the sunlight is AM1.5G. The sphere is far smaller than the wavelength, and a value for a range is a mean over photon energy. The dip is the lowest clear local minimum from 390 to 750 nm, and its place is only rough.", "The lowest plasmon is taken as the first energy at which ε₁ rises through zero with an ε₂ under 2, or under 5 if that zero is sharp. The strongest peak of energy loss can lie far higher. Over 8 eV ε₁ often grazes zero, so the plasmon can be many eV wide, and another zero could have counted. Its energy hasn't been tested against measurement."], "values": {"unscreened_plasma_energy_of_free_electrons_eV": 2.29, "least_unscreened_plasma_energy_over_polarisations_eV": 1.62, "polarisation_of_plasmon_and_onset": "in the direction in which the crystal conducts best", "lowest_plasmon_eV": 14.01, "interband_onset_eV": null, "reflectance_percent": {"450 nm": 42, "550 nm": 39, "633 nm": 42, "650 nm": 43}, "permittivity_at_633_nm": {"ε1": 4.0, "ε2": 13}, "dip_in_reflectance": {"wavelength_nm": 570, "reflectance_percent": 39}, "interband_ε2": {"0.5 eV": 37, "0.75 eV": 20, "1 eV": 19, "1.25 eV": 20, "1.5 eV": 16, "2 eV": 12, "3 eV": 16, "5 eV": 7.7}, "colour_CIELAB": {"L*": 69, "a*": 3, "b*": -3, "C*": 4}, "sunlight_absorbed_by_an_opaque_piece_percent": 53, "daylight_through_a_10_nm_film_percent": 36, "width_of_hyperbolic_range_eV": 0.0, "absorption_of_a_small_sphere_in_water_um2_per_um3": {"400 to 700 nm": 13, "700 to 1350 nm": 5.9}, "mean_interband_ε2_from_800_to_2500_nm": 21}, "structure": {"cell": {"a": 11.384, "b": 4.35, "c": 10.127, "beta": 115.38}, "sites": [["Ca", "4i", 0.1088, 0, 0.4104], ["Ca", "4i", 0.2728, 0, 0.8421], ["Ge", "4i", 0.478, 0, 0.1996], ["Si", "4i", 0.065, 0, 0.9372], ["Si", "4i", 0.3966, 0, 0.3892]], "relaxed_in": "r²SCAN", "starting_structure": "a calculated one from the Alexandria database"}, "ground_state": {"method": "r²SCAN", "program": "dft", "energy_above_hull_meV_per_atom": 96, "magnetic_order": "none"}, "notes_on_the_results": {"notes": ["The free electrons' plasma energy is 2.29 eV (3.1 along b, 1.9 at 9° from a and 1.6 nearly perpendicular to the ab plane). The plasmon is given for light polarised in the direction in which the crystal conducts best. That polarisation's ε₁ first rises through zero at 1.71 eV, but with an ε₂ of 13 that is too damped to count as a plasmon. The lowest zero that is sharp, or has little loss, is the plasmon at 14.01 eV.", "Up to 8 eV, the mean ε₂ of the transitions between bands has a local peak of 17 at 3.2 eV. For light polarised in the direction in which the crystal conducts best, the ε₂ of the transitions between bands is already over 1 at 0.3 eV, the lowest energy that is looked at, so no onset is given. A clear window, in which it stays under 1 just above the plasmon, is looked for only where the plasmon lies under 5 eV.", "At 633 nm, by axis, ε is −0.15 + 13i along b, 4.4 + 8.2i nearly perpendicular to the bc plane and 7.8 + 18i at 6° from c. Depending on the polarisation, the reflectance runs from 33 to 47%, a contrast of 15 points by the unrounded values.", "The absorption of a small sphere of it in water has no strong, clear peak between 0.5 and 5 eV, but rises to 68 μm² per μm³ by 5 eV. The sphere's plasmon needs ε₁ near −3.5 and a small ε₂.", "From 0.3 eV, the lowest energy that is looked at, to 1.70 eV, ε₁ is negative for one polarisation and positive for another, and that is the widest of several such stretches. But to count as hyperbolic it has to be larger in size than ε₂ in both, and no such range is 0.05 eV wide. Within that stretch it comes nearest at 0.64 eV, where ε is −31 + 52i along b and 15 + 15i nearly perpendicular to the ab plane."]}, "run_times": {"this_property": ["r²SCAN single point with independent-particle optics (10 atoms, 288 k-points, 144-point k-mesh for the optics, 127 bands, k·p interpolation between the k-points): 46 s on 16 vCPUs (Intel Xeon)."]}}